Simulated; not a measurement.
{"formula": "FeS", "space_group": "P4/nmm", "property": "thermal expansion", "method": {"name": "the quasi-harmonic approximation to first order (Grüneisen's relation), by finite displacements in r²SCAN+rVV10", "program": "The DFT code for the forces and stresses, with our own scripts for the phonons and their sums", "known_error": "In our test of r²SCAN+rVV10 on four simple layered crystals, none of them a halide, a metal or a magnet, the mean coefficient was up to 15% from the measured one, and an axis's up to a third."}, "notes": ["The phonons are frozen waves at the 12 distinct wavevectors of a superlattice 14.6 Å across, in supercells of up to 32 atoms, with the crystal pulled and pushed by up to 0.8%. The modes that bend and part the layers lie in a small part of the zone, so our own scripts interpolate the force constants to a dense mesh, leaving out the long-range field of any polar mode.", "The modes and the stiffness are kept as at 0 K, so above 300 K a real crystal's coefficient usually rises further than these do.", "The full quasi-harmonic approximation, which lets the crystal soften as it swells, tends to overshoot in insulators. Here the full approximation takes each frequency as a straight line in the strain. In our test on seven cubic crystals, a fifth to a third of its rise over the first-order value came from that simplification.", "The listed modes are at the volume of 0 K, and their Grüneisen parameters are for pressure from all sides. A single mode's is less sure than a group's, above all at a low frequency.", "Left out are defects, melting and other changes of phase, and any anharmonicity beyond the modes' shift with strain.", "The spins are held in their order of 0 K at every temperature, so the change of volume as that order is lost, as in Invar, is left out too, as is their heat capacity.", "Heat's excitation of an ion's low-lying d or f levels isn't calculated, so where such levels are unequally filled the axes can be far off.", "A mean coefficient is over the directions, and at one temperature unless a range is named. The bulk moduli are Reuss's bound. Those at 0 and 300 K are the static lattice's at those temperatures' volumes, so they have only the softening that comes from swelling. The modes are grouped by frequency, and their Grüneisen parameters are weighted by heat capacity. Those, the thermal pressures and any compliances are at the volume of 0 K with zero-point motion, and the mean coefficient is the thermal pressure over three times the modulus there.", "Wavevectors q are in the reciprocal axes of the conventional cell.", "The remaining notes are on the crystal's structure and ground state.", "In square sheets of Fe in tetrahedra, r²SCAN gives moments that are too large, and often a gap. Real crystals with such sheets are mostly metals, with smaller moments or, as in FeSe and LiFeAs, no magnetic order.", "r²SCAN+rVV10 can choose the wrong magnetic order, or give one to a crystal that really has none."], "caution": "Some of these results are doubtful; see the notes after them.", "values": {"mean_linear_expansion_at_300_K_1e-6_per_K": 12.9, "expansion_by_axis_at_300_K_1e-6_per_K": {"a": 10.6, "b": 10.6, "c": 17.6}, "thermal_pressure_by_axis_at_300_K_MPa_per_K": {"a": 1.6, "b": 1.6, "c": 0.81}, "compliances_at_0_K_per_TPa": {"S11 + S12": 9.06, "S13": -5.0, "S33": 41.5}, "mean_linear_expansion_by_temperature_1e-6_per_K": {"100 K": 8.0, "200 K": 11.7, "300 K": 12.9, "400 K": 13.5, "500 K": 13.7, "700 K": 14.0, "1000 K": null, "1300 K": null}, "mean_linear_expansion_from_300_to_1000_K_1e-6_per_K": null, "fully_quasi_harmonic_expansion_at_300_K_1e-6_per_K": 14.1, "mean_gruneisen_parameter_at_300_K": 0.49, "mean_frequency_by_third_of_the_modes_cm-1": {"lowest": 107, "middle": 247, "highest": 335}, "gruneisen_parameter_by_third_of_the_modes": {"lowest": 0.7, "middle": 0.3, "highest": 0.4}, "part_of_mean_expansion_by_third_of_the_modes_1e-6_per_K": {"lowest": 6.7, "middle": 3.0, "highest": 3.2}, "thermal_pressure_at_300_K_MPa_per_K": 0.98, "zero_point_swelling_percent_of_volume": 0.59, "volume_at_300_K_Å3_per_atom": 18.62, "density_at_300_K_g_per_cm3": 3.92, "static_bulk_modulus_GPa": 26, "bulk_modulus_at_0_K_GPa": 25, "bulk_modulus_at_300_K_GPa": 24, "heat_capacity_at_constant_pressure_at_300_K_J_per_K_mol_atoms": 22.3, "specific_heat_at_300_K_J_per_g_K": 0.508, "calculated_wavevectors": [{"at": "Γ", "modes_as_cm-1_and_gruneisen_parameter": [[153, 0.6], [184, 0.36], [187, 0.28], [295, 0.43], [295, 0.56], [336, 0.36], [340, 0.25], [351, 0.42], [351, 0.5]]}, {"at": "Z", "modes_as_cm-1_and_gruneisen_parameter": [[38, 5.1], [41, 5.0], [59, 5.5], [151, 0.5], [180, 0.14], [189, 0.39], [282, 0.19], [296, 0.47], [340, 0.46], [348, 0.4], [348, 0.35], [349, 0.37]]}, {"at": "q = (1/4, 0, 1/4)", "modes_as_cm-1_and_gruneisen_parameter": [[47, 2.0], [81, 0.9], [87, 0.8], [156, 0.5], [192, 0.25], [193, 0.37], [285, 0.39], [308, 0.42], [329, 0.38], [339, 0.35], [345, 0.43], [348, 0.39]]}, {"at": "X", "modes_as_cm-1_and_gruneisen_parameter": [[89, 1.0], [89, 1.0], [133, 0.5], [133, 0.5], [208, 0.32], [208, 0.32], [301, 0.25], [301, 0.25], [326, 0.43], [326, 0.43], [338, 0.44], [338, 0.44]]}, {"at": "R", "modes_as_cm-1_and_gruneisen_parameter": [[80, -0.1], [80, -0.1], [133, 0.5], [133, 0.5], [208, 0.33], [208, 0.33], [306, 0.42], [306, 0.42], [326, 0.4], [326, 0.4], [337, 0.39], [337, 0.39]]}, {"at": "q = (1/4, 1/4, 0)", "modes_as_cm-1_and_gruneisen_parameter": [[58, 1.5], [65, -0.9], [145, 0.8], [176, 0.41], [190, 0.11], [194, 0.39], [279, 0.32], [322, 0.37], [323, 0.42], [331, 0.48], [333, 0.44], [347, 0.31]]}, {"at": "q = (1/4, 1/4, 1/2)", "modes_as_cm-1_and_gruneisen_parameter": [[57, 1.4], [74, 0.5], [138, 0.3], [176, 0.32], [194, 0.36], [194, 0.42], [282, 0.45], [322, 0.38], [325, 0.36], [326, 0.49], [329, 0.31], [353, 0.42]]}, {"at": "q = (1/2, 1/4, 1/4)", "modes_as_cm-1_and_gruneisen_parameter": [[77, 0.0], [83, 0.0], [160, 0.5], [167, 0.4], [197, 0.33], [206, 0.35], [291, 0.31], [307, 0.34], [315, 0.4], [316, 0.47], [344, 0.4], [348, 0.41]]}, {"at": "q = (1/4, 1/4, 0)", "modes_as_cm-1_and_gruneisen_parameter": [[57, 1.6], [61, -1.2], [149, 0.6], [160, 0.3], [185, 0.37], [195, 0.33], [287, 0.36], [304, 0.38], [321, 0.4], [324, 0.52], [353, 0.34], [354, 0.38]]}, {"at": "q = (1/4, 1/4, 1/2)", "modes_as_cm-1_and_gruneisen_parameter": [[54, 1.5], [74, 0.7], [143, 0.1], [165, 0.6], [186, 0.41], [192, 0.18], [286, 0.39], [307, 0.49], [318, 0.3], [322, 0.42], [347, 0.26], [359, 0.47]]}, {"at": "M", "modes_as_cm-1_and_gruneisen_parameter": [[84, -0.6], [94, -0.9], [175, 0.69], [175, 0.44], [192, 0.4], [212, 0.32], [287, 0.38], [304, 0.39], [313, 0.34], [317, 0.33], [346, 0.44], [347, 0.44]]}, {"at": "A", "modes_as_cm-1_and_gruneisen_parameter": [[86, -0.2], [105, 0.1], [174, 0.65], [175, 0.43], [191, 0.27], [212, 0.31], [280, 0.12], [309, 0.57], [309, 0.18], [321, 0.5], [342, 0.39], [348, 0.48]]}]}, "measured": ["Measured on FeS (troilite, P-62c): bulk modulus 82 GPa (single crystal, diamond-anvil XRD).", "Measured on FeS (P-62c): bulk modulus 73 GPa (300 K, compression data).", "Measured on FeS (phase not stated): bulk modulus 73 GPa.", "Measured: density 4.3 g/cm³ (mackinawite, natural mineral, minor Ni, calculated from X-ray cell).", "Measured on FeS (iron-rich pyrrhotite): heat capacity 12.08 cal/(mol K) (298 K).", "Measured on FeS (phase not stated): heat capacity 50.52 J/(mol K) (298 K).", "Measured on FeS (pyrrhotite): heat capacity 25.27 J/(K·mol of atoms) (298 K, iron-rich).", "Measured on FeS (phase not stated): linear thermal expansion coefficient 22.1 10⁻⁶/K (293 to 1273 K).", "Measured on FeS (pyrrhotite): linear thermal expansion coefficient 31.5 10⁻⁶/K (in the basal plane, 298 K).", "Measured on FeS (pyrrhotite): linear thermal expansion coefficient 0.63 10⁻⁶/K (along c).", "Measured on FeS (pyrrhotite): linear thermal expansion coefficient 31.53 10⁻⁶/K (in the basal plane).", "Measured on FeS (pyrrhotite): linear thermal expansion coefficient 0.6 10⁻⁶/K (along c, 298 K).", "Measured: volume 17.03 Å³/atom (298 K, diffraction).", "Measured: volume 16.98 Å³/atom (diffraction)."], "structure": {"origin_choice": 2, "cell": {"a": 3.824, "c": 5.024}, "sites": [["Fe", "2a", 0.75, 0.25, 0], ["S", "2c", 0.25, 0.25, 0.2506]], "relaxed_in": "r²SCAN+rVV10", "starting_structure": "a measured one from the Crystallography Open Database"}, "ground_state": {"method": "r²SCAN+rVV10", "program": "dft", "energy_above_hull_meV_per_atom": 0, "magnetic_order": "antiferromagnetic"}, "notes_on_the_results": {"notes": ["As a check, a set that samples the zone more coarsely (the 8 distinct wavevectors of a superlattice 10.6 Å across, in supercells of up to 16 atoms) gives a mean coefficient of 12.9 × 10⁻⁶/K and a mean Grüneisen parameter of 0.49, both at 300 K. Along an axis the two sets' coefficients differ by up to 0.2 × 10⁻⁶/K.", "By 1000 K its length along an axis has changed by over 1.7%, beyond which this first-order theory isn't trusted. At face value, and if the crystal stays solid, its mean coefficients in 10⁻⁶/K are 14.1 at 1000 K, 14.1 at 1300 K and an average of 13.8 from 300 to 1000 K, none of which is counted as a result.", "In the coarser set of wavevectors, the Grüneisen parameters of the groups of modes differ by up to 0.01, and their mean frequencies by up to 1%.", "Modes with a negative Grüneisen parameter cancel 3% of what the rest adds to the mean coefficient. In the coarser set that share is 3%.", "In DFT the crystal has no imaginary mode at the wavevectors that were calculated for these numbers, at the volume that it has at rest. It is stable throughout the zone in the learned potential PET-OMat, on a structure that the potential relaxed and DFT didn't.", "A wavevector is listed more than once where its magnetic state makes waves of that name unlike.", "A separate calculation of its harmonic spectrum, by frozen waves, found no imaginary mode at its own wavevectors.", "The remaining notes are on the crystal's structure and ground state.", "Its volume ends 8% larger than in the measured structure from which it began, which is beyond the usual error.", "Only estimates put some other structures of this formula higher, so one may still be lower. They rest partly on stored DFT results in the DFT code's r²SCAN, shifted by a fit to the scale of the DFT code's r²SCAN+rVV10, and partly on structures that a learned potential relaxed, and DFT didn't.", "In its magnetic order, a distortion strains the crystal by up to 2.0%, which is averaged out in the structure that is given."]}, "run_times": {"this_property": ["The learned potential PET-OMat, relaxation, and quasi-harmonic phonons in supercells (4-atom unit cell): 1.9 min on 4 vCPUs (AMD EPYC).", "r²SCAN+rVV10 single point, 194 runs (spin-polarised): from 3 s (8 atoms, 360 k-points) to 3.6 min (32 atoms, 108 k-points) on 16 vCPUs, summing to 3.9 h.", "Together these used 63 vCPU-hours."]}}